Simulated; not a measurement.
{"formula": "FeCo2Pd6", "space_group": "C2/m", "property": "electric field gradients and quadrupole couplings", "method": {"name": "r²SCAN", "program": "our DFT code", "known_error": "In our tests on 74 crystals, none a known magnet or with a U, 83 quadrupole couplings lay typically 10% from the measured ones, but small ones can be far off, and in four salts with nearly degenerate d orbitals Fe's Mössbauer splittings were mostly 1.6 to 3 times too large."}, "notes": ["The gradients are for atoms at rest. Vzz is the tensor's principal value of largest size. A coupling is the size of eQVzz/h, for the isotope's tabulated quadrupole moment Q (Stone, IAEA, INDC(NDS)-0833, 2021). A site's number counts its element's sites in the structure's order.", "The gradients are those of the magnetic state, whose order, uneven filling of the orbitals or slight distortion can give a site a gradient or an asymmetry that the structure's symmetry forbids. Where it makes a site's atoms differ, the largest is given. An NQR line leaves out the hyperfine field of that order, which would split it.", "The remaining notes are on the crystal's structure and ground state.", "r²SCAN puts the magnetic metals Cr, Fe and Co too low in energy beside many of their compounds, so one that has been made can seem unstable, most of all where that element is among its competing phases.", "r²SCAN can give a metal moments that are too large, or that the real one lacks, and can choose the wrong order."], "caution": "Some of these results are doubtful; see the notes after them.", "values": {"sites": {"Fe": {"Vzz_1e21_V_per_m2": -1.79, "asymmetry": 0.31}, "Co": {"Vzz_1e21_V_per_m2": 2.08, "asymmetry": 0.28, "Vzz_axis": "at 68° to its shortest bond (to Fe)", "isotope": "59Co", "quadrupole_coupling_size_MHz": 21.2, "highest_NQR_line_MHz": 4.5}, "Pd1": {"Vzz_1e21_V_per_m2": -2.5, "asymmetry": 0.97, "isotope": "105Pd", "quadrupole_coupling_size_MHz": 39.9, "highest_NQR_line_MHz": 10.6}, "Pd2": {"Vzz_1e21_V_per_m2": 1.87, "asymmetry": 0.14, "isotope": "105Pd", "quadrupole_coupling_size_MHz": 29.8, "highest_NQR_line_MHz": 8.89}, "Pd3": {"Vzz_1e21_V_per_m2": 1.9, "asymmetry": 0.69, "isotope": "105Pd", "quadrupole_coupling_size_MHz": 30.4, "highest_NQR_line_MHz": 8.45}}}, "structure": {"cell": {"a": 8.718, "b": 3.936, "c": 7.961, "beta": 113.2}, "sites": [["Fe", "2a", 0, 0, 0], ["Co", "4i", 0.3073, 0, 0.1047], ["Pd", "4i", 0.018, 0, 0.6866], ["Pd", "4i", 0.3285, 0, 0.4398], ["Pd", "4i", 0.3557, 0, 0.803]], "relaxed_in": "r²SCAN", "starting_structure": "a calculated one from the Alexandria database"}, "ground_state": {"method": "r²SCAN", "program": "our DFT code", "energy_above_hull_meV_per_atom": 40, "magnetic_order": "ferromagnetic"}, "notes_on_the_results": {"notes": ["By Löwdin's projections, Co's d orbitals hold 7.61 electrons, and dxy + dx²−y² − (dxz + dyz)/2 − dz² is +0.09, with z along the axis of Vzz. These counts move charge from anions to cations, so they compare only between sites with like neighbours, and to about 0.03 electron. A positive imbalance makes Vzz more positive, but uneven p orbitals, which aren't counted, often outweigh it.", "The gradient at Pd1, Pd2 and Pd3 is what is left of large parts that cancel. In our repeats of gradients over 0.3 × 10²¹ V/m² that passed our other checks, our DFT code's and VASP's sizes differed by over a quarter at 3 of 36 sites of Pd and 12 of 55 of Pt.", "At Fe, Pd1, Pd2 and Pd3, a coarser mesh of k-points may change the gradient by up to a quarter, or by 0.04 × 10²¹ V/m² where it is small.", "Where the asymmetry is near 1, Vzz's sign and axis say little."]}, "run_times": {"this_property": ["Our DFT code, r²SCAN single point with electric field gradients, 2 runs (9 atoms, spin-polarised): 2.9 min (1,512 k-points) and 4.5 min (3,267 k-points) on 16 vCPUs (AMD EPYC).", "Our DFT code, r²SCAN single point (9 atoms, 960 k-points, spin-polarised): 2.0 min on 16 vCPUs (AMD EPYC).", "Together these used 2.5 vCPU-hours."]}}